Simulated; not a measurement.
{"formula": "V3Ga", "space_group": "Pm-3n", "property": "sound speeds, the Debye temperature, and rough estimates of the thermal conductivity", "method": {"name": "Christoffel's equation for sound, starting from the crystal as relaxed in OFR2", "program": "VASP 6.6.1", "in_general": "The elastic constants, from strained cells in the ground state's own method, give the speeds and the Debye temperature. Cahill's model gives the conductivity of a glass, and Slack's formula a rough one for the crystal, with no scattering calculated and the anharmonicity guessed from Poisson's ratio. In our test on 51 measured crystals, with r²SCAN's elastic constants, Slack's was typically off by a factor of 2.6, either way. The ground state's own program gives the stresses. Our own scripts fit the elastic constants to them, and apply the published formulas."}, "values": {"longitudinal_sound_speed_of_a_polycrystal_in_km/s": null, "shear_sound_speed_of_a_polycrystal_in_km/s": null, "Debye_mean_of_the_sound_speeds_in_km/s": null, "highest_sound_speed_in_any_direction_in_km/s": null, "lowest_sound_speed_in_any_direction_in_km/s": null, "acoustic_impedance_of_a_polycrystal_in_MRayl": null, "Debye_temperature_from_the_elastic_constants_in_K": null, "least_lattice_thermal_conductivity_at_300_K_by_Cahill's_model_in_W/(m_K)": null, "lattice_thermal_conductivity_at_300_K_by_Slack's_formula_in_W/(m_K)": null}, "structure": {"cell": {"a": 4.744}, "sites": [["V", "6c", 0.25, 0, 0.5], ["Ga", "2a", 0, 0, 0]], "relaxed_in": "OFR2", "starting_structure": "a calculated one from the Materials Project"}, "notes_on_the_results": {"notes": ["Sound, from the elastic constants by VASP's OFR2: not settled, since a strained cell's calculation failed."]}, "run_times": {"this_calculation": ["The learned potential PET-OMat, finite-difference Hessian to precondition DFT's relaxation (8 atoms): 9 s on 4 vCPUs (AMD EPYC).", "VASP, OFR2 relaxation in a fixed cell for the elastic constants, unfinished (8 atoms, 14×14×14 k-mesh, spin-polarised): 10 h on 32 vCPUs (AMD EPYC).", "Together these used 320 vCPU-hours."]}}